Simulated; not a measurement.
{"formula": "CoIr", "space_group": "P4/mmm", "property": "magnetocrystalline anisotropy and orbital moments", "method": {"name": "r²SCAN with spin–orbit coupling, in the projected form, by second variation, summed by tetrahedra", "program": "dft", "known_error": "On 20 ferromagnetic metals in our tests, given their measured structures and orders, it had the measured easy direction for 16 and the anisotropy constant within a factor of two for 10, but another order can reverse its sign. r²SCAN has no unique form for spins that can tilt. On 60 random magnets with small cells, in the DFT code but with smearing, older PAW data and coarser k-meshes, the spin–orbit part in its multicollinear form, which we trust less, differed from the projected form's by a median of 21%, and had the other sign for 6. In the projected form, second variation came within 10% of self-consistent runs for 56 of the 58 of those that had both."}, "notes": ["With so heavy an element, second variation can be a third off a self-consistent result.", "The anisotropy is for 0 K, and includes the dipolar energy. We haven't tested the orbital moments against measurements.", "The remaining notes are on the crystal's structure and ground state.", "r²SCAN puts the magnetic metals Cr, Fe and Co too low in energy beside many of their compounds, so one that has been made can seem unstable, most of all where that element is among its competing phases.", "r²SCAN can give a metal moments that are too large, or that the real one lacks, and can choose the wrong order."], "caution": "The crystal's structure or ground state is in some doubt; see the notes after the results.", "structure": {"cell": {"a": 2.677, "c": 3.523}, "sites": [["Co", "1a", 0, 0, 0], ["Ir", "1d", 0.5, 0.5, 0.5]], "relaxed_in": "r²SCAN", "starting_structure": "a calculated one from the Alexandria database"}, "values": {"anisotropy_constant_MJ_per_m3": 9.83, "anisotropy_energy_meV_per_magnetic_atom": 1.5, "easy_axis": "c", "direction_is_clear_of_the_k_point_error": true, "orbital_moments_μB": {"spins along c": {"Co": 0.062}, "spins along a": {"Co": 0.063}}}, "ground_state": {"method": "r²SCAN", "program": "dft", "energy_above_hull_meV_per_atom": 67, "magnetic_order": "antiferromagnetic"}, "notes_on_the_results": {"notes": ["In the calculated order, spins are parallel out to 2.68 Å, and opposed in all of the Co–Co pairs at 3.52 Å and in none at 3.79 Å. The real crystal's pattern can be another.", "Spin–orbit coupling is added to the collinear state by second variation. In r²SCAN the spin moments within atomic spheres are Co ±2.01 μB.", "The easy axis is c. Spins at right angles to it, along a, cost 1.55 meV per magnetic atom more, so K = 9.83 MJ/m³, to within about 0.32 from the k-points and how they are summed.", "In meV per magnetic atom, the energy along a less that along c is made of +1.52 from spin–orbit coupling in second variation with smearing, +0.10 from removing the smearing and −0.07 from the dipolar fields between the atoms (without a sample's shape). Half the change in each element's spin–orbit energy is Co −0.42, Ir +2.18. That splits what two elements cause together equally between them, and would add up to the first part if second order were exact.", "Orbital moments are means over a site's atoms, projected on orthogonalised (Löwdin) atomic orbitals, in second variation, and positive where parallel to the atom's spin.", "The dipolar part is summed over the spin density of the run without spin–orbit coupling. It leaves out each atom's field on itself, taking an atom to be all the points that lie nearest to it.", "In its projected form, r²SCAN sees the spin density only along the direction that is being tested, so a tilt of the spins away from that direction has no exchange field.", "The finest k-mesh has 27,000 points. The directions' energies are summed on it by tetrahedra, which have no smearing but converge more slowly with the k-mesh. The density, the spin and orbital moments and the elements' shares have a Gaussian smearing of 0.1 eV. The PAW data and the cutoff, of 627 eV, are the defaults of the DFT code.", "The remaining notes are on the crystal's structure and ground state.", "Another structure of this formula, one from the Materials Project in space group P-6m2, lies 56 meV per atom below the crystal."]}, "run_times": {"this_property": ["r²SCAN single point (4 atoms, 1,000 k-points, spin-polarised): 13 s on 4 vCPUs (Intel Xeon).", "NumPy and SciPy, dipolar sum over the spin density: 1 s on 4 vCPUs (Intel Xeon).", "r²SCAN single point with force-theorem magnetic anisotropy, continued from the converged state, 2 runs (4 atoms, 1,000 k-points, spin-polarised): 86 s (8,000-point k-mesh for the non-self-consistent bands) and 3.0 min (27,000-point k-mesh for the non-self-consistent bands) on 4 vCPUs (Intel Xeon).", "Together these used 19 vCPU-minutes."]}}